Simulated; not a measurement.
{"formula": "La3AlO6", "space_group": "Cmc2_1", "property": "large polarons", "method": {"name": "r²SCAN, by Fröhlich's model and Feynman's solution of it, from the band masses, the Born charges and the vibrations at Γ", "program": "dft", "known_error": "In our tests on six simple semiconductors and halides, the electrons' coupling lay within 20% of the value that follows from measurements in five (listed by Devreese, arXiv:cond-mat/0004497) and was half of it in CuCl (whose measured phonon we took from memory), and holes, edges of d or f bands and compounds of Pb, Bi or Po weren't tested."}, "notes": ["Masses are in electron masses, at the polar phonons' energy from each band edge, and α is the Fröhlich coupling. The model leaves out short-range forces, which can trap a carrier whatever its α.", "Here k is in the reciprocal vectors of the cell that is given.", "The remaining notes are on the crystal's structure and ground state.", "The gap in r²SCAN is typically 20 to 30% too narrow, by our tests."], "values": {"electron_frohlich_coupling": 3.94, "electron_polaron_binding_meV": 254, "electron_polaron_mass_m_e": 6.7, "hole_frohlich_coupling": null, "hole_polaron_binding_meV": null, "hole_polaron_mass_m_e": null, "mean_longitudinal_polar_phonon_meV": 61}, "structure": {"cell": {"a": 9.367, "b": 11.782, "c": 5.637}, "sites": [["La", "4a", 0, 0.1062, 0], ["La", "8b", 0.1929, 0.3924, 0.0357], ["Al", "4a", 0, 0.307, 0.5763], ["O", "4a", 0, 0.2875, 0.2642], ["O", "4a", 0, 0.4487, 0.6876], ["O", "8b", 0.147, 0.2418, 0.726], ["O", "8b", 0.159, 0.0107, 0.2715]], "relaxed_in": "r²SCAN", "starting_structure": "a calculated one from the Materials Project"}, "ground_state": {"method": "r²SCAN", "program": "dft", "energy_above_hull_meV_per_atom": 23, "magnetic_order": "none"}, "notes_on_the_results": {"notes": ["ε∞ is 3.89 and ε₀ is 17.2, and 1/ε∞ − 1/ε₀, as a mean over directions, is 0.199. The longitudinal polar modes that screen most lie between 32 and 92 meV.", "Electrons, at Γ: the conductivity mass is 2.5, and α uses ⟨√m⟩² = 1.7. Summed over the polar modes, α is 3.94, and with a mean phonon of 61 meV the length √(ħ/2mω) is 6.1 Å. The polaron is bound by 254 meV, and its mass is 6.7. The band is no ellipsoid, and by a rough estimate its warping could change the polaron's mass by a tenth to a fifth. Another valley at the zone-boundary point k = (0, 1, 0), 0.08 eV further from the gap, is left out.", "Holes, at the zone-boundary point k = (0, 1, 0): the conductivity mass is 2.9, and α uses ⟨√m⟩² = 3.5. Summed over the polar modes, α is 5.72, and with a mean phonon of 60 meV the length √(ħ/2mω) is 4.3 Å. The polaron is bound by 382 meV, and its mass is 37. With the band's anisotropy, the coupling adds to the polaron's mass, to first order, as α = 8.30 would in a round band. By direction and band, the masses run from about 0.88 to 23 or more, so one mass stands for them only roughly. The polaron's binding and mass are unsure, since so strongly coupled a carrier may well trap itself and hop, which a large polaron's model doesn't describe. The conductivity mass and the polaron's mass are unsure, since they depend on how the band is interpolated and averaged between the calculated directions. None of these numbers for the holes counts as a value, since in r²SCAN another valley at Γ, or a flat stretch of the band, lies within 0.05 eV of their edge, and the model leaves that out.", "Each band within 0.12 eV of an edge is calculated out to 0.4 Å⁻¹ from it, and interpolated smoothly between the calculated directions. The conductivity mass is from the carriers' mean squared speed in those bands, by Boltzmann's weights. Their kT is set to two fifths of the phonons' energy, so that a parabolic band's current would be carried at that energy.", "For the coupling and the range of masses, a band is taken as a parabola in each direction, which understates α and the polaron's mass where it flattens further out. Where it doesn't reach the phonons' energy, the parabola is fitted where it comes nearest to that, and is rough. In the coupling, a split-off band counts by its Boltzmann factor at 300 K, or is left out if it's over 0.04 eV away and flat in some direction. A polaron's mass is the conductivity mass times the factor that Feynman's whole solution gives for the ellipsoid that best fits its band."]}, "run_times": {"this_property": ["r²SCAN DFPT Γ-point phonons, permittivity and Born charges with their ground state (20 atoms, 32 k-points, further k-points of its own for the field's response): 48 s on 16 vCPUs (AMD EPYC).", "r²SCAN single point with band energies, 2 runs (20 atoms, 32 k-points, bands at 56 k-points): 18 s each on 16 vCPUs (AMD EPYC).", "r²SCAN single point with band energies, 4 runs (20 atoms, 32 k-points, bands at 4 k-points): 17 to 18 s each on 4 vCPUs (AMD EPYC), summing to 71 s.", "Together these used 27 vCPU-minutes."]}}